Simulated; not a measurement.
{"formula": "Zr2TiSn", "space_group": "P4/mmm", "property": "magnetic ground state among collinear orders", "method": {"name": "r²SCAN", "program": "dft", "known_error": "On metals with no moment on V to Ni or in an f shell in our tests, it told rightly whether a magnet has a net moment or is an antiferromagnet in 4 of 7, gave moments to 7 of 18 that have no magnetic order, and made weak magnets' moments several times too large. Its competing phases and elements may have used any of our builds. Put on one zero, their energies agreed within 0.13 meV per atom in nine of ten, but about one magnetic run in fifty ended in another state."}, "notes": ["The moments are spins alone, and a site's is that within a sphere whose radius is about 0.4 of its atom's shortest bond.", "The values with spin–orbit coupling rest on a further run, with no atom moved and the spins started along c. All the others leave it out.", "r²SCAN can give a metal moments that are too large, or that the real one lacks, and can choose the wrong order."], "caution": "Some of these results are doubtful; see the notes after them.", "structure": {"cell": {"a": 4.505, "c": 4.197}, "sites": [["Zr", "2e", 0, 0.5, 0.5], ["Ti", "1a", 0, 0, 0], ["Sn", "1c", 0.5, 0.5, 0]], "relaxed_in": "r²SCAN", "starting_structure": "a calculated one from the Alexandria database"}, "values": {"magnetic_order": "antiferromagnetic", "kind_of_order_is_decided_in_this_method": true, "net_moment_μB_per_formula_unit": 0.0, "site_moments_μB": {"Ti": [1.43, -1.43]}, "with_spin_orbit": {"sizes_of_spin_moments_μB": {"Ti": 1.44}}, "without_it_on_the_same_k_points": {"sizes_of_spin_moments_μB": {"Ti": 1.44}}, "list_of_orders": [{"order": "the ground state's order (spins opposed in all of the Ti–Ti pairs at 4.20 Å and all at 4.50 Å)", "energy_meV_per_magnetic_atom": -58}, {"order": "spins opposed in all of the Ti–Ti pairs at 4.20 Å and none at 4.50 Å", "energy_meV_per_magnetic_atom": -50}, {"order": "parallel spins", "energy_meV_per_magnetic_atom": 0}]}, "ground_state": {"method": "r²SCAN", "program": "dft", "energy_above_hull_meV_per_atom": 68}, "notes_on_the_results": {"notes": ["By their coarse meshes of k-points, the list's energies can be several meV off.", "Spins are opposed in all of the Ti–Ti pairs at 4.20 Å and in all at 4.50 Å. The spins form alternating (111) layers, 2.5 Å apart.", "This is the lowest state found from 17 collinear starts. The list's distances and energies, per Ti, are from rougher runs with fewer k-points, on one structure close to the final one. With the two compared states relaxed and with the full k-points, this state lies 36 meV per Ti below parallel spins.", "Parallel spins gain 31 meV per Ti over the state without moments, to which they first led, when they are relaxed from the opposed order's symmetrised structure and larger moments. The comparison of the orders is with that state."]}}